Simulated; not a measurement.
{"formula": "K4NdAc3S8", "space_group": "R-3m", "property": "refractive index and optical absorption", "method": {"name": "r²SCAN+rVV10 by independent particles, moved to HSE06's gap, without excitons, local fields, phonons or spin–orbit coupling", "program": "our DFT code", "known_error": "We have no test with 4f electrons held in the core, and in our tests on 54 other crystals with direct gaps over 1.2 eV, it missed the refractive index measured below the gap by 3% on average."}, "notes": ["The 4f electrons of Nd are held in the core, so every transition from or to them is missing, and the real crystal can absorb light below these onsets.", "Spin–orbit coupling, which is left out, narrows the band gap by an estimated 0.08 eV, and may move the onsets by as much.", "The onsets share the error of HSE06's gap. In our tests on six semiconductors with 4f electrons in the core, HSE06's gap was narrower than the measured one, mostly an edge of absorption, by 0.35 eV on average and by up to 0.6.", "The remaining notes are on the crystal's structure and ground state.", "Nd is calculated as trivalent, with its 4f electrons held in the core, so their moment and levels are left out. Its PAW file is pslibrary's, regenerated with an added f projector that was set by agreement with VASP.", "The gap in r²SCAN+rVV10 is usually too narrow, but the 4f levels that are left out, above all Pr's and Tb's, can really lie inside a wide gap, and make the real one narrower still.", "The ground state's values with spin–orbit coupling are our DFT code's without it, plus the changes that VASP finds in r²SCAN, since our DFT code can't add it with our PAW files that hold 4f electrons in the core."], "values": {"refractive_index_at_long_wavelengths": 2.1, "electronic_permittivity": 4.4, "refractive_index_at_589_nm": 2.19, "refractive_index_at_589_nm_by_polarisation": {"across c": 2.23, "along c": 2.11}, "birefringence_at_long_wavelengths": 0.101, "birefringence_at_589_nm": 0.123, "abbe_number": 16, "onset_of_direct_absorption_at_1_per_μm_eV": 3.71, "onset_above_band_gap_eV": 0.18, "onset_of_direct_absorption_at_10_per_μm_eV": 3.92, "direct_absorption_at_589_nm_per_μm": 0, "efficiency_of_an_ideal_solar_cell_0.5_μm_thick_by_direct_absorption_percent": 0.5}, "structure": {"cell": {"a": 8.702, "c": 21.871}, "sites": [["K", "3a", 0, 0, 0], ["K", "9e", 0.5, 0, 0], ["Nd", "3b", 0, 0, 0.5], ["Ac", "9d", 0.5, 0, 0.5], ["S", "6c", 0, 0, 0.2401], ["S", "18h", 0.1615, 0.8385, 0.5716]], "relaxed_in": "r²SCAN+rVV10", "starting_structure": "a calculated one from the Alexandria database"}, "ground_state": {"method": "r²SCAN+rVV10", "program": "our DFT code", "energy_above_hull_meV_per_atom": 6, "magnetic_order_without_4f_moments": "none"}, "notes_on_the_results": {"notes": ["Every transition is moved up by 0.59 eV, which makes the least direct gap 3.53 eV, as in HSE06. That is also its band gap. The calculated cell is nearly 4 copies of a smaller one, whose bands it folds together, so the least direct gap here may be an indirect gap of that smaller cell.", "The transition across r²SCAN+rVV10's least direct gap, at Γ in this cell's folded zone, is weak: its Kane energy 2|p|²/m is 0.06 eV, as a mean over polarisations (0.09 across c and 0.00 along c). That is summed over the 2 transitions within about 0.03 eV of the lowest. The first transition at that point whose mean Kane energy is 1 eV or more lies 0.18 eV higher.", "Some polarisation reaches 1 per μm at 3.71 eV, and at 3.79 eV all of them do, a spread of 0.08 eV. By axis, it is first reached at 3.71 eV across c and 3.79 eV along c.", "Up to 11 eV, the mean ε₂, smoothed by 0.1 eV, has peaks of 4.0 at 4.9 eV and 7.6 at 7.2 eV."]}, "run_times": {"this_property": ["Our DFT code, HSE06 single point with band energies (16 atoms, 3×3×3 k-mesh, bands at 4 k-points): 4.3 min on 32 vCPUs (Intel Xeon).", "Our DFT code, r²SCAN+rVV10 single point with independent-particle optics, 2 runs (16 atoms, 50 k-points): 62 s (1 k-point for the optics, 77 empty bands) and 16 min (125 empty bands, k·p interpolation between the k-points) on 4 vCPUs (Intel Xeon).", "Together these used 3.5 vCPU-hours."]}}